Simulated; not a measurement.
{"formula": "Zr2N2Se", "space_group": "P6_3/mmc", "property": "point defect", "of": {"defect": "Se on N's site"}, "method": {"name": "r²SCAN supercell at one k-point, searched from several starting structures in PBEsol, corrected for its size, and set against HSE06's band edges", "program": "VASP 6.6.1, with our DFT code for the band edges and the permittivity, and pydefect 0.10.1 for the correction"}, "notes": ["Charges from +1 to −1 were calculated, in a supercell of 70 atoms whose images lie 9.7 Å apart. There, at one mean-value k-point, away from Γ, VASP relaxed ten defect structures with PBEsol, and then, with r²SCAN, the best at each charge that the defect held. A relaxation stops, often at its first step in the second functional, once it is predicted to gain under 4 meV more in the first or 8 meV in the second, and that gain is counted. One that runs out of steps may have up to 50 meV left. The size correction (after Kumagai and Oba) uses a static permittivity of 21 to 28 by axis.", "N₂ is taken as no richer than at 1000 K and 1 bar, and all else is at 0 K.", "Only the nearest neighbours are listed, so longer bonds may be left out."], "caution": "Some of these results are doubtful; see the notes after them.", "values": {"host_band_gap_eV": 1.16, "stable_charges": [1, 0], "transition_levels": [{"charges": "+1/0", "above_valence_band_eV": 1.14, "below_conduction_band_eV": 0.01, "kind": "shallow donor"}], "formation_energy_with_fermi_level_at_valence_band_top_eV": {"+1": 1.85, "0": 2.99}, "formation_energy_with_fermi_level_in_mid_gap_eV": 2.43, "growth_for_these_energies": {"favours_the_defect": "most", "chemical_potentials_from_elements_at_0_K_eV": {"Se": -1.51, "N": -2.27}, "in_equilibrium_with": ["solid Zr₂Se₃ (structure by analogy)"]}, "opposite_growth": {"chemical_potentials_from_elements_at_0_K_eV": {"Se": -1.65, "N": -1.03}, "in_equilibrium_with": ["N₂ gas at 1000 K and 1 bar", "solid ZrN from our own calculations"], "adds_to_formation_energy_eV": 1.38}}, "structure": {"cell": {"a": 3.653, "c": 13.259}, "sites": [["Zr", "4f", "1/3", "2/3", 0.0982], ["N", "4f", "1/3", "2/3", 0.5658], ["Se", "2b", 0, 0, 0.25]], "relaxed_in": "r²SCAN", "starting_structure": "a calculated one from the Materials Project"}, "ground_state": {"method": "r²SCAN", "program": "our DFT code", "energy_above_hull_meV_per_atom": 0, "magnetic_order": "none"}, "notes_on_the_results": {"notes": ["Aligned by the mean electrostatic potential, HSE06's valence-band top lies 0.34 eV below r²SCAN's, and its conduction-band bottom 0.15 eV above r²SCAN's, whose gap is 0.67 eV with the supercell's settings. Unless it is said below, a deep level stays put while those edges move, so its depth changes by that edge's shift.", "The level (+1/0) is shallow: no deeper state of its electron was found by a search that began in PBEsol, and a hydrogen-like model with a calculated band mass of 0.42 free-electron masses binds it by roughly 0.011 eV.", "At a charge of +1, it has 4 Zr at 2.46 to 2.54 Å and 3 N at 2.87 Å, where N had 4 Zr at 2.16 Å and 3 N at 2.74 Å.", "At a charge of −1 the extra electrons spread widely from each of the search's usual starting structures that settled in PBEsol, whose conduction band lies too low. So four distorted starting structures were relaxed again at a k-point where that band lies 0.92 eV higher. None gave a settled structure with those electrons localised in the gap. A DX centre isn't ruled out.", "With the Fermi level at the valence-band top, the formation energy is 5.06 eV at a charge of −1. By these runs that charge is never stable, and in a larger cell the defect may not keep it.", "The remaining notes are on the crystal's structure and ground state.", "Learned potentials relaxed some other structures of this formula and put them higher, and DFT didn't calculate them, so one may still be lower.", "At its size, the gap in r²SCAN is typically 20 to 40% too narrow, by our tests, and can be under half the real one."], "on_the_method": {"known_error": "This sort of defect wasn't checked systematically, but donors' levels deeper than 0.1 eV were 0.4 eV from measured ones on average, and anion vacancies' 0.6 eV; formation energies were 0.5 eV off for Schottky and Frenkel pairs, nearly all in halides, and a like calculation of neutral oxygen vacancies was 0.8 eV off."}}, "run_times": {"this_property": ["Our DFT code, r²SCAN single point (10 atoms, 98 k-points): 6 s on 4 vCPUs (Intel Xeon Platinum 8488C).", "Our DFT code, HSE06 single point with band energies (10 atoms, 128 k-points, bands at 1 k-point): 42 s on 16 vCPUs (Intel Xeon).", "Our DFT code, r²SCAN single point with band energies (10 atoms, 192 k-points, bands at 4 k-points): 6 s on 4 vCPUs (Intel Xeon).", "Our DFT code, r²SCAN DFPT Γ-point phonons, permittivity and Born charges with their ground state (10 atoms, 128 k-points, further k-points of its own for the field's response): 19 s on 16 vCPUs (AMD EPYC).", "pydefect, finite-size charge corrections, 11 runs: 2 to 4 s each on 4 vCPUs (AMD EPYC), summing to 30 s.", "Its runs, timed or not, include those on the perfect crystal, and any on an element, but not those behind its hull of competing phases."]}}